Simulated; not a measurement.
{"material": "amorphous Hf₅₈Si₃₂Lu₁₀ oxide", "family": "amorphous high-κ oxides", "design": {"base": "Hf", "second": "Lu", "second_percent": 10, "third": "Si", "third_percent": 32, "fourth": null, "fourth_percent": 0, "nitrogen": 0}, "nominal_atomic_percent": {"Hf": 19.66, "Lu": 3.39, "O": 66.1, "Si": 10.85}, "method": "One cell of this glass, which learned potentials quenched from the melt and DFT then relaxed. One cell's values scatter about the glass's. Springs kept the hot anions from pairing. So fast a quench leaves more disorder than a real glass has, and the composition may really crystallise or unmix. VASP then calculated the cells in r²SCAN+rVV10 at one k-point, without spin. A cell counts as relaxed if no force is over 0.15 eV/Å. A learned potential proposes how the ions follow a strain or a field, and directions in which it slides are pinned. That can leave one cell's modulus a fifth too high. The moduli are Voigt's averages, an upper bound. Neighbours are counted within 1.32 times the cation's usual distance to its three nearest anions, and their means are over the cations. The mean bond length averages each kind of bond's median. The formation energy is from the elements' crystals and molecules, whose runs had their own cutoff and k-meshes, with no correction. The electrons' responses are plain r²SCAN's. The spectrum is of independent electrons on a finer mesh, with the empty bands raised by HSE06's shift. Tauc's line is fitted where α is 30,000 to 200,000 per cm, and no gap is given where it ends well below the cells' lowest transitions. The index is at 633 nm, from ε∞ in a finite field, with that spectrum's dispersion.", "check_against_measurements": {"summary": "Against measurements on dense films and bulk glasses of oxides and oxynitrides, this method's mean error, and its root-mean-square error in a change, were: density 1% low and 5% (45 cases); Young's modulus 18% low and 21% (29 cases); index 1% high and 3% (34 cases); dielectric constant κ 3% low and 37% (76 cases); Tauc gap 13% low and 23% (31 cases, and 1 with no value). Over amorphous materials of all sorts, they were 1% high and 2% for 50 bond lengths, and 1% high and 13% for 53 coordination numbers. No formation energy or thermal conductivity was compared.", "properties": {"density": {"bar": "met", "least_change_taken_as_resolved": "12%"}, "Young's modulus": {"bar": "missed, with an error in a change of 21% (23% among films), against a bar of 11% and 64% for predicting no change", "least_change_taken_as_resolved": "26%"}, "refractive index": {"bar": "missed, with an error in a change of 4.1% among films, against a bar of 3.5% and 19% for predicting no change", "least_change_taken_as_resolved": "7%"}, "dielectric constant κ": {"bar": "missed, with an error in a change of 37% (45% among films), against a bar of 15% and 90% for predicting no change", "least_change_taken_as_resolved": "57%"}, "Tauc gap": {"bar": "missed, with an error in a change of 23%, against a bar of 9% and 39% for predicting no change", "least_change_taken_as_resolved": "26%"}, "mean bond length": {"bar": "missed, with an error in a change of 2.7% among films, against a bar of 2% and 22% for predicting no change", "least_change_taken_as_resolved": "4%"}, "mean coordination number": {"bar": "missed, with an error in a change of 13% (15% among films), against a bar of 10% and 69% for predicting no change", "least_change_taken_as_resolved": "17%"}}}, "atoms_in_the_cell": {"Hf": 20, "Lu": 2, "O": 65, "Si": 11}, "density_g_per_cm3": 6.863, "youngs_modulus_gpa": 90.849, "mean_coordination": 5.424, "mean_bond_length_angstrom": 1.996, "formation_energy_ev_per_atom": -3.426, "static_dielectric_constant": 11.46, "refractive_index": 1.871, "tauc_gap_ev": 5.793, "bulk_modulus_gpa": 84.071, "shear_modulus_gpa": 34.415, "electronic_dielectric_constant": 3.418, "hse06_gap_between_levels_at_gamma_ev": 5.662, "failures": [], "structure_from_the_learned_potential": {"cubic_cell_side_angstrom": 10.907, "positions_angstrom": {"Hf": [[10.63, 6.029, 8.996], [4.772, 4.207, 7.134], [10.341, 8.685, 0.181], [4.302, 9.611, 3.372], [7.927, 2.61, 7.155], [5.507, 0.378, 5.903], [2.893, 1.948, 5.257], [9.405, 0.945, 2.013], [0.289, 6.157, 5.852], [7.677, 6.787, 7.923], [4.271, 6.607, 1.706], [5.698, 3.959, 4.044], [10.399, 8.775, 7.555], [4.395, 6.677, 9.482], [6.81, 8.095, 0.377], [2.583, 9.5, 10.114], [10.906, 1.361, 7.092], [9.461, 4.332, 2.921], [7.701, 9.406, 3.122], [1.4, 5.235, 0.766]], "Lu": [[0.45, 9.988, 4.765], [2.02, 3.914, 8.45]], "O": [[3.222, 5.696, 0.019], [5.909, 5.771, 8.312], [8.111, 6.636, 0.564], [5.643, 6.431, 0.212], [4.69, 4.986, 2.688], [8.401, 9.055, 1.172], [5.888, 8.463, 2.112], [6.462, 8.239, 9.206], [9.63, 5.598, 4.623], [8.108, 8.827, 7.401], [6.91, 2.573, 8.918], [4.029, 2.82, 8.648], [3.953, 8.312, 0.112], [1.148, 7.249, 7.634], [4.927, 2.52, 5.41], [6.101, 9.915, 4.402], [7.084, 4.101, 0.189], [10.729, 8.116, 2.214], [9.614, 6.666, 7.264], [0.439, 6.878, 10.739], [3.457, 5.456, 8.19], [1.633, 9.549, 6.745], [2.077, 3.329, 0.939], [10.724, 8.112, 5.549], [7.278, 0.368, 2.122], [7.329, 6.488, 6.011], [6.706, 3.931, 6.361], [9.922, 10.843, 0.097], [1.058, 1.095, 5.395], [4.584, 5.361, 5.364], [8.876, 2.549, 3.032], [1.657, 1.744, 8.286], [0.438, 4.853, 7.395], [9.52, 4.632, 0.967], [3.805, 0.091, 4.657], [2.016, 6.092, 4.871], [2.102, 9.224, 3.377], [0.649, 4.515, 9.949], [7.303, 1.126, 6.14], [3.529, 7.71, 6.16], [9.468, 1.369, 8.629], [0.568, 4.224, 2.702], [3.396, 0.307, 9.648], [2.554, 2.573, 3.437], [3.306, 8.312, 8.589], [7.476, 5.032, 3.688], [8.358, 1.809, 0.056], [9.48, 10.458, 3.446], [7.718, 10.512, 9.498], [2.169, 6.885, 2.003], [0.385, 1.577, 2.161], [9.754, 2.767, 6.412], [2.814, 3.546, 6.431], [8.694, 5.28, 9.321], [4.654, 0.062, 1.984], [0.639, 9.372, 9.317], [1.454, 9.313, 0.868], [5.808, 10.197, 7.551], [9.441, 7.918, 9.373], [5.833, 2.377, 2.911], [10.118, 10.519, 6.622], [4.139, 7.456, 3.701], [8.136, 7.643, 3.821], [3.75, 0.82, 7.006], [5.796, 1.772, 0.355]], "Si": [[3.294, 1.367, 8.448], [2.426, 8.247, 7.212], [5.843, 1.153, 1.868], [8.079, 6.278, 4.629], [1.409, 8.324, 2.2], [1.443, 2.802, 2.312], [3.552, 6.587, 4.974], [6.938, 2.604, 10.509], [8.919, 0.639, 9.934], [7.026, 9.585, 8.34], [8.3, 5.149, 0.021]]}}, "structure_relaxed_by_dft": {"cubic_cell_side_angstrom": 10.843, "positions_angstrom": {"Hf": [[10.57, 5.985, 8.931], [4.772, 4.16, 7.11], [10.249, 8.616, 0.176], [4.279, 9.532, 3.354], [7.916, 2.632, 7.111], [5.479, 0.392, 5.862], [2.876, 1.937, 5.221], [9.335, 0.928, 1.975], [0.294, 6.098, 5.826], [7.633, 6.744, 7.881], [4.239, 6.505, 1.692], [5.689, 3.914, 4.053], [10.335, 8.735, 7.493], [4.373, 6.627, 9.425], [6.72, 8.103, 0.371], [2.564, 9.437, 10.084], [0.014, 1.393, 7.037], [9.407, 4.3, 2.924], [7.642, 9.356, 3.112], [1.332, 5.186, 0.784]], "Lu": [[0.408, 9.946, 4.7], [2.041, 3.886, 8.487]], "O": [[3.176, 5.637, 10.837], [5.891, 5.71, 8.28], [8.074, 6.673, 0.54], [5.628, 6.385, 0.217], [4.665, 4.901, 2.674], [8.337, 9.048, 1.136], [5.861, 8.446, 2.132], [6.413, 8.194, 9.13], [9.571, 5.553, 4.615], [8.068, 8.79, 7.333], [6.859, 2.661, 8.863], [4.043, 2.774, 8.613], [3.964, 8.257, 0.134], [1.14, 7.199, 7.575], [4.917, 2.503, 5.443], [6.069, 9.852, 4.392], [7.056, 4.103, 0.271], [10.634, 8.024, 2.219], [9.55, 6.598, 7.202], [0.457, 6.845, 10.656], [3.444, 5.436, 8.112], [1.624, 9.504, 6.697], [2.063, 3.289, 0.884], [10.656, 8.056, 5.509], [7.216, 0.361, 2.08], [7.257, 6.479, 5.965], [6.707, 3.933, 6.261], [9.882, 10.793, 0.064], [1.044, 1.112, 5.337], [4.57, 5.305, 5.335], [8.795, 2.526, 2.985], [1.647, 1.711, 8.275], [0.46, 4.8, 7.37], [9.501, 4.682, 0.986], [3.793, 0.121, 4.599], [2.008, 6.04, 4.822], [2.087, 9.136, 3.381], [0.573, 4.456, 9.918], [7.284, 1.12, 6.143], [3.532, 7.665, 6.12], [9.402, 1.432, 8.56], [0.58, 4.164, 2.691], [3.406, 0.288, 9.624], [2.597, 2.55, 3.382], [3.279, 8.25, 8.557], [7.431, 5.006, 3.642], [8.3, 1.824, 0.053], [9.41, 10.398, 3.426], [7.666, 10.479, 9.421], [2.145, 6.81, 1.998], [0.395, 1.531, 2.149], [9.715, 2.799, 6.318], [2.789, 3.511, 6.425], [8.63, 5.247, 9.277], [4.589, 0.037, 1.941], [0.641, 9.31, 9.259], [1.424, 9.246, 0.89], [5.738, 10.143, 7.511], [9.378, 7.867, 9.29], [5.781, 2.312, 2.943], [10.054, 10.491, 6.588], [4.133, 7.379, 3.661], [8.109, 7.591, 3.767], [3.704, 0.786, 6.956], [5.729, 1.796, 0.349]], "Si": [[3.285, 1.33, 8.409], [2.418, 8.202, 7.166], [5.774, 1.137, 1.848], [8.029, 6.244, 4.599], [1.381, 8.242, 2.208], [1.466, 2.75, 2.275], [3.543, 6.529, 4.943], [6.88, 2.635, 10.459], [8.868, 0.666, 9.857], [6.977, 9.538, 8.268], [8.253, 5.167, 0.047]]}}, "run_times": ["melt and quench on the learned potential PET-MAD-S 1.6 (with VASP's single points, to correct its pressure), 6 runs (98 to 103 atoms): 7,475 to 9,192 s each on 4 vCPUs (AMD EPYC).", "r²SCAN+rVV10 relaxation in VASP, 6 runs (98 to 103 atoms): 623 to 1,482 s each on 16 vCPUs (AMD EPYC, Intel Xeon).", "r²SCAN response to a field in VASP, 4 runs (98 to 103 atoms): 1,485 to 2,884 s each on 16 vCPUs (AMD EPYC, Intel Xeon).", "r²SCAN+rVV10 force constants in VASP, 4 runs (98 to 103 atoms): 871 to 1,420 s each on 16 vCPUs (AMD EPYC).", "r²SCAN+rVV10 elastic constants in VASP, 6 runs (98 to 103 atoms): 1,162 to 3,311 s each on 16 vCPUs (AMD EPYC).", "HSE06 levels in VASP, 4 runs (98 to 103 atoms): 309 to 534 s each on 16 vCPUs (AMD EPYC, Intel Xeon).", "r²SCAN optical spectrum in VASP, 4 runs (98 to 103 atoms): 914 to 1,498 s each on 16 vCPUs (AMD EPYC)."]}